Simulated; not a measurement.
{"formula": "Sr2YReO6", "space_group": "P2_1/c", "property": "relaxed structure and formation energy", "method": {"name": "r²SCAN", "program": "dft", "known_error": "On oxides and halides in our tests, it missed measured formation enthalpies by 0.07 eV per atom and volumes by 1% on average. Its competing phases and elements may have used any of our builds. Put on one zero, their energies agreed within 0.13 meV per atom in nine of ten, but about one magnetic run in fifty ended in another state."}, "notes": ["A learned potential took the relaxation's first steps, and DFT finished it. No distortion of lower symmetry was looked for, except any that an order of spins or orbitals brings, so the crystal may be unstable against one.", "The values with spin–orbit coupling rest on a further run, with no atom moved and the spins started along c. All the others leave it out.", "The hull is built from a list of measured and predicted phases of these elements, in the same method. Most of those were relaxed by a learned potential and then loosely by DFT, which in a few left the potential's cell as it was.", "In our tests the cohesive energies of 22 transition metals missed by 0.4 eV per atom on average, and a compound carries its elements' errors in proportion.", "A label such as O1 counts that element's sites, in the structure's order.", "The formation energy is relative to fcc Sr (ferromagnetic in r²SCAN, unlike the real metal; the moments lower that metal by about 8 meV per Sr atom), hcp Y (ferromagnetic in r²SCAN, unlike the real metal; the moments lower that metal by about 40 meV per Y atom), hcp Re and O₂ molecules.", "Its gap is called direct or indirect in the zone of the magnetic cell, which is twice as large as the crystal's primitive cell and folds its bands.", "With spin–orbit coupling a gap in r²SCAN is usually too narrow, so it needn't be nearer the real one than the gap without.", "The magnetic orders were compared without spin–orbit coupling, which is strong on Re, and can change which is lowest.", "r²SCAN can choose the wrong magnetic order, or give one to a crystal that really has none."], "caution": "Some of these results are doubtful; see the notes after them.", "structure": {"cell": {"a": 5.816, "b": 5.845, "c": 10, "beta": 125.46}, "sites": [["Sr", "4e", 0.2601, 0.032, 0.7499], ["Y", "2a", 0, 0, 0], ["Re", "2d", 0.5, 0, 0.5], ["O", "4e", 0.1928, 0.0161, 0.2682], ["O", "4e", 0.272, 0.7074, 0.0414], ["O", "4e", 0.3414, 0.236, 0.0408]], "relaxed_in": "r²SCAN", "before_relaxation": {"source": "a calculated one from the Alexandria database", "space_group": "P2_1/c", "cell": {"a": 5.832, "b": 5.904, "c": 10.103, "beta": 124.97}, "sites": [["Sr", "4e", 0.2584, 0.0358, 0.7502], ["Y", "2a", 0, 0, 0], ["Re", "2d", 0.5, 0, 0.5], ["O", "4e", 0.1918, 0.0201, 0.2661], ["O", "4e", 0.2673, 0.6988, 0.0383], ["O", "4e", 0.3451, 0.2285, 0.041]]}}, "values": {"formation_energy_eV_per_atom": -2.904, "energy_above_hull_meV_per_atom": 18, "cohesive_energy_eV_per_atom": 6.13, "band_gap_eV": 0.37, "gap_is_direct": false, "least_direct_gap_eV": 0.43, "density_g_per_cm3": 6.55, "volume_Å3_per_atom": 13.84, "magnetic_order": "antiferromagnetic", "kind_of_order_is_decided_in_this_method": true, "net_moment_μB_per_formula_unit": 0.0, "formation_energy_with_spin_orbit_eV_per_atom": -2.9, "band_gap_with_spin_orbit_eV": 0.27, "dimensions_of_bonding": 3, "is_polar": false, "nearest_neighbours_Å": {"Re–O": 1.94, "Y–O": 2.2, "Sr–O": 2.55}, "neighbours": {"Sr": "10 O at 2.55 to 3.30 Å [2 more O at 3.44 to 3.45 Å]", "Y": "6 O (2 at 2.20, 2 at 2.23 and 2 at 2.25 Å) [YO₆ octahedron]", "Re": "6 O (2 at 1.94, 2 at 1.96 and 2 at 2.01 Å) [ReO₆ octahedron]", "O1": "1 Re at 1.94 Å, 1 Y at 2.23 Å and 4 Sr (2 at 2.55 to 2.69 and 2 at 3.25 to 3.30 Å)", "O2": "1 Re at 2.01 Å, 1 Y at 2.20 Å and 3 Sr (1 at 2.55, 1 at 2.74 and 1 at 2.94 Å)", "O3": "1 Re at 1.96 Å, 1 Y at 2.25 Å and 3 Sr (1 at 2.56, 1 at 2.75 and 1 at 2.92 Å)"}, "shortest_distances_of_other_pairs_Å": {"Sr–Y": 3.41, "Sr–Re": 3.41}, "lowest_mixture_of_other_formulas": [{"formula": "Sr11Re4O24", "space_group": "I4_1/a", "share_of_atoms": 0.65, "formation_energy_eV_per_atom": -2.702, "structure_is_from": "the Materials Project"}, {"formula": "Y2O3", "space_group": "Ia-3", "share_of_atoms": 0.25, "formation_energy_eV_per_atom": -3.871, "structure_is_from": "the Materials Project"}, {"formula": "SrReO3", "space_group": "C2/m", "share_of_atoms": 0.083, "formation_energy_eV_per_atom": -2.375, "structure_is_by_analogy": true}, {"formula": "Re", "share_of_atoms": 0.017}], "energy_above_that_mixture_meV_per_atom": 18}, "notes_on_the_results": {"notes": ["Through its 10 O, Sr shares faces with 2 Sr, 2 Y and 2 Re, edges with 4 Sr, 2 Y and 2 Re, and corners with 8 Sr. Through its 6 O, Y shares faces with 4 Sr, edges with 4 Sr, and corners with 6 Re. Through its 6 O, Re shares faces with 4 Sr, edges with 4 Sr, and corners with 6 Y.", "Another structure of this formula, one from the Materials Project in space group Fm-3m, lies 43 meV per atom above the crystal.", "Its band edges weren't searched for again with spin–orbit coupling, so its gap with that may be too wide.", "Without a U, the gap in r²SCAN of a compound with moments on an open d shell can be several times too narrow.", "The search for the ground state also went on from the structure and moments of another calculation of this crystal, which had ended lower than its usual starts, and whose times aren't counted here."]}, "run_times": {"relaxation_and_ground_state": ["The learned potential PET-MAD, first guess at the structure, which DFT may not use (20 atoms): 15 s on 4 vCPUs (Intel Xeon).", "r²SCAN single point, 2 runs (20 atoms): 25 s (72 k-points, light settings) and 31 s (36 k-points, spin-polarised) on 4 vCPUs (Intel Xeon).", "r²SCAN single point, 12 runs (spin-polarised): from 11 s (20 atoms, 64 k-points, light settings) to 81 s (40 atoms, 36 k-points, light settings) on 16 vCPUs, summing to 5.5 min.", "r²SCAN relaxation, 2 runs (spin-polarised): 49 s (20 atoms, 150 k-points, 9 steps) and 66 s (40 atoms, 32 k-points, 6 steps) on 16 vCPUs (Intel Xeon).", "r²SCAN single point, 3 runs (40 atoms, 75 k-points, spin-polarised): 1.9 to 5.4 min each on 4 vCPUs (Intel Xeon), summing to 12 min.", "r²SCAN relaxation, 2 runs (40 atoms, 32 k-points, spin-polarised): 77 s (5 steps) and 3.6 min (7 steps) on 16 vCPUs (Intel Xeon).", "r²SCAN single point with band energies, 3 runs (40 atoms, 75 k-points, spin-polarised): from 1.9 min (bands at 26 k-points) to 7.4 min (bands at 89 k-points) on 16 vCPUs (Intel Xeon), summing to 12 min.", "r²SCAN single point with band energies (40 atoms, 3×3×3 k-mesh, bands at 12 k-points, spin-polarised): 2.1 min on 4 vCPUs (Intel Xeon).", "r²SCAN+SOC single point with band energies (40 atoms, 3×3×3 k-mesh, bands at 12 k-points): 7.7 min on 16 vCPUs (Intel Xeon).", "Together these used 9.7 vCPU-hours."]}}